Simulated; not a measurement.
{"formula": "KMnPuBr6", "space_group": "P-31c", "property": "magnetic ground state among collinear orders", "method": {"name": "r²SCAN+U+rVV10 (U = 1.7 eV on Mn)", "program": "dft", "known_error": "On oxides and halides with a U in our tests, it told rightly whether a magnet has a net moment or is an antiferromagnet in 158 of 184, missed measured ordered moments by 0.3 μB on average, and gave an order to 10 of 11 that really have none."}, "notes": ["The moments are spins alone, and a site's is that within a sphere whose radius is about 0.4 of its atom's shortest bond.", "The values with spin–orbit coupling rest on a further run, with no atom moved and the spins started along c. All the others leave it out. A small change in an actinide's spin doesn't show that the coupling matters little.", "A partly filled 5f shell has several states in r²SCAN, and a calculation can end in one that is up to 0.1 eV per atom above the lowest, with another gap and another ranking of the magnetic orders.", "The moments on plutonium are the spins alone, without the orbital moment, which opposes the spin and is usually as large or larger. The real moments on plutonium, and their order, may be quite different, or they may vanish. With five 5f electrons plutonium's real moment is about 1 μB at most, and with six it is zero, so a larger spin here doesn't mean a larger real moment.", "r²SCAN puts the filled 5f levels of plutonium too high and the empty ones too low, so the real gap may be much wider than r²SCAN's, as it was by 1.5 to 2 eV in our tests of three dioxides.", "With spin–orbit coupling a gap in r²SCAN+U+rVV10 is usually too narrow, so it needn't be nearer the real one than the gap without."], "caution": "Some of these results are doubtful; see the notes after them.", "values": {"magnetic_order": "antiferromagnetic", "kind_of_order_is_decided_in_this_method": true, "net_moment_μB_per_formula_unit": 0.0, "site_moments_μB": {"Mn": [4.56, -4.56], "Pu": [4.8, -4.8], "Br": [0.04, -0.04]}, "with_spin_orbit": {"sizes_of_spin_moments_μB": {"Mn": 4.56, "Pu": 4.63}}, "without_it_on_the_same_k_points": {"sizes_of_spin_moments_μB": {"Mn": 4.56, "Pu": 4.8}}, "list_of_orders_from_another_structure_or_filling": [{"order": "spins opposed in 2/3 of the Mn–Pu pairs at 4.19 Å and all at 6.77 Å", "energy_meV_per_magnetic_atom": -134}, {"order": "spins opposed in 2/3 of the Mn–Pu pairs at 4.19 Å and none at 6.77 Å", "energy_meV_per_magnetic_atom": -134}, {"order": "spins opposed in 2/3 of the Mn–Pu pairs at 4.19 Å and half at 6.77 Å", "energy_meV_per_magnetic_atom": -134}, {"order": "spins opposed in 1/3 of the Mn–Pu pairs at 4.19 Å and half at 6.77 Å", "energy_meV_per_magnetic_atom": -133}, {"order": "the ground state's order (spins opposed in all of the Mn–Pu pairs at 4.19 Å and none at 6.77 Å)", "energy_meV_per_magnetic_atom": -3.0}, {"order": "Mn opposed to Pu (spins opposed in all of the Mn–Pu pairs at 4.19 Å and all at 6.77 Å)", "energy_meV_per_magnetic_atom": -2.8}, {"order": "parallel spins", "energy_meV_per_magnetic_atom": 0}]}, "structure": {"cell": {"a": 7.208, "c": 13.679}, "sites": [["K", "2b", 0, 0, 0], ["Mn", "2c", "1/3", "2/3", 0.25], ["Pu", "2d", "2/3", "1/3", 0.25], ["Br", "12i", 0.0187, 0.3759, 0.1342]], "relaxed_in": "r²SCAN+U+rVV10 (U = 1.7 eV on Mn)", "starting_structure": "a calculated one from the Alexandria database"}, "ground_state": {"method": "r²SCAN+U+rVV10", "program": "dft", "energy_above_hull_meV_per_atom": 44}, "notes_on_the_results": {"notes": ["By their coarse meshes of k-points, the list's energies can be several meV off.", "Spins are opposed in all of the Mn–Pu pairs at 4.16 Å. The spins form alternating (100) layers, 2.1 to 4.2 Å apart.", "This is the lowest state found from 17 collinear starts. The list's distances and energies, per Mn or Pu atom, are from rougher runs with fewer k-points, on the structure to which parallel spins first relaxed. With the two compared states relaxed and with the full k-points, this state lies 2.9 meV per Mn or Pu atom below parallel spins. The order that is lowest in the list ends 0.7 meV per Mn or Pu atom above this one. The list leaves out further states, from −133 up. In the list, the states at −3.0, −2.8 and 0 are metals.", "The starting structure's symmetry leaves electrons in a partly filled degenerate level, which this order's lower symmetry splits. Parallel spins weren't found with the same distortion, so the small difference between the two may hold more than a coupling of the spins.", "A distortion to a lower symmetry strains the crystal by up to 0.6% and shifts atoms by up to 0.02 Å, which is averaged out in the structure that is given.", "The list is from before parallel spins gained 135 meV per Mn or Pu atom, so its differences hold much of that gain, and aren't couplings of the spins."]}}